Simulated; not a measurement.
{"formula": "Zn5Al3", "space_group": "Cmmm", "property": "surface energy and work function", "of": {"face": "(1 1 0)", "termination": "half a plane of Zn, with ZnAl at 1.38 Å beneath it as cut"}, "method": {"name": "r²SCAN on a slab", "program": "dft", "known_error": "In our r²SCAN tests, work functions were 0.2 eV too low on average and up to 0.7 (37 faces of 16 crystals), and five elements' mean surface energies within 21% of measurement; compounds' are untested."}, "notes": ["The surface stress is rough: in our test on one face of a metal, it went from 0.8 to 1.9 N/m with the mesh and the thickness.", "The cut leaves half of one plane on each side, and a face that ends in a whole plane can have very different values.", "The cut breaks 32.1 Zn–Al (2.75 to 2.77 Å) and 23.0 Zn–Zn (2.77 to 2.78 Å) bonds per nm², for the two new faces together.", "The slab is bare and stoichiometric. A learned potential (PET-OMat) chose its cut and starting positions, from which r²SCAN relaxed it. A reconstruction may have been missed, and no other thickness was tried."], "values": {"surface_energy_J_per_m2": 0.75, "work_function_eV": 4.21, "tensile_surface_stress_averaged_over_directions_N_per_m": 1.8, "outer_atoms_move_out_from_slab_middle_A": {"Zn": -0.17}}, "structure": {"cell": {"a": 7.838, "b": 7.854, "c": 3.925}, "sites": [["Zn", "2a", 0, 0, 0], ["Zn", "4e", 0.25, 0.25, 0], ["Zn", "4h", 0.2516, 0, 0.5], ["Al", "2b", 0.5, 0, 0], ["Al", "4j", 0, 0.2453, 0.5]], "relaxed_in": "r²SCAN", "starting_structure": "a calculated one from the Alexandria database", "slab": {"atoms": 48, "thickness_A": 16.6, "surface_cell": {"a": 5.55, "b": 7.85, "gamma": 90.0}}}, "ground_state": {"method": "r²SCAN", "program": "dft", "energy_above_hull_meV_per_atom": 42, "magnetic_order": "none"}, "notes_on_the_results": {"notes": ["Another cut of this face gives 0.85 J/m², as the mean of its two sides."]}, "run_times": {"this_property": ["The learned potential PET-OMat, first guess at the structure, which DFT may not use (8 atoms): 8 s on 4 vCPUs (AMD EPYC).", "The learned potential PET-OMat, screening and relaxations of candidate slabs, 3 runs (at most 112 atoms): from 19 s (1 face) to 4.3 min (12 faces) on 16 vCPUs, summing to 5.7 min.", "r²SCAN relaxation in a fixed cell, 5 runs (cell with vacuum): from 21 s (24 atoms, 50 k-points, 4 steps) to 49 s (40 atoms, 28 k-points, 4 steps) on 16 vCPUs, summing to 2.7 min.", "r²SCAN single point, 9 runs: from 8 s (8 atoms, 1,680 k-points) to 85 s (24 atoms, 140 k-points, cell with vacuum) on 16 vCPUs, summing to 5.6 min.", "Together these used 3.8 vCPU-hours.", "These runs were for 5 cuts of its faces together."]}}